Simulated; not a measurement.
{"formula": "Se", "space_group": "P3_121", "property": "Seebeck coefficient against doping and temperature", "of": {"carriers": "holes"}, "method": {"name": "Boltzmann equation at a constant relaxation time, on r²SCAN's bands with spin–orbit coupling and without rVV10", "program": "The DFT code and BoltzTraP2 26.3.1"}, "notes": ["BoltzTraP2 interpolated the bands from 582 k-points that symmetry leaves distinct, and misses further points near the edges by about 1 meV.", "Each mass is that of one parabolic band with as many holes and the same conductivity or Seebeck coefficient. Those are of the holes alone, and count the undoped crystal's own among them.", "The values without an axis are for grains of all orientations side by side.", "While one sign of carrier conducts, the coefficient depends on how the relaxation time changes with energy, and not on its length. The second set of values has scattering in proportion to the density of states, which in doped crystals missed measurements by more, nearly always falling short, and sometimes had the wrong sign.", "The highest power factor is sought among the dopings of 10¹⁷ to 10²¹ per cm³ that give the coefficient the carriers' own sign, and leave the Fermi level within 0.5 eV of the gap.", "Doping only moves the Fermi level in the static crystal's bands, which is crude at 10²¹ per cm³. Phonon drag and polarons are left out, and whether the crystal can be so doped or so heated isn't calculated."], "caution": "Some of these results are doubtful; see the notes after them.", "structure": {"cell": {"a": 4.299, "c": 5.036}, "sites": [["Se", "3a", 0.2282, 0, "1/3"]], "relaxed_in": "r²SCAN+rVV10", "starting_structure": "a measured one from the Crystallography Open Database"}, "values": {"net_doping_per_cm3": [1e+18, 1e+19, 1e+20, 1e+21], "seebeck_coefficient_microvolt_per_K": {"300 K": [634, 436, 238, 58], "600 K": [692, 494, 295, 102], "900 K": [648, 527, 329, 134]}, "seebeck_coefficient_with_scattering_by_density_of_states_microvolt_per_K": {"300 K": [620, 422, 228, 52], "600 K": [682, 484, 286, 92], "900 K": [205, 507, 316, 118]}, "seebeck_coefficient_by_axis_microvolt_per_K": {"a": {"300 K": [633, 435, 237, 58], "600 K": [692, 493, 295, 102], "900 K": [646, 526, 328, 133]}, "c": {"300 K": [635, 436, 238, 58], "600 K": [692, 494, 296, 103], "900 K": [649, 527, 330, 135]}}, "conductivity_over_relaxation_time_1e18_per_ohm_m_s": {"300 K": [0.063, 0.63, 6.2, 56], "600 K": [0.059, 0.58, 5.8, 53], "900 K": [0.059, 0.54, 5.4, 50]}, "conductivity_over_relaxation_time_by_axis_1e18_per_ohm_m_s": {"a": {"300 K": [0.043, 0.43, 4.2, 38], "600 K": [0.04, 0.4, 3.9, 36], "900 K": [0.04, 0.37, 3.6, 34]}, "c": {"300 K": [0.1, 1.0, 10, 93], "600 K": [0.097, 0.96, 9.6, 88], "900 K": [0.098, 0.9, 8.9, 83]}}, "undoped_seebeck_coefficient_microvolt_per_K": {"600 K": -155, "900 K": -25}, "undoped_seebeck_coefficient_with_scattering_by_density_of_states_microvolt_per_K": {"600 K": -816, "900 K": -507}, "undoped_seebeck_coefficient_by_axis_microvolt_per_K": {"a": {"600 K": -169, "900 K": -28}, "c": {"600 K": -144, "900 K": -23}}, "undoped_conductivity_over_relaxation_time_1e18_per_ohm_m_s": {"600 K": 0.00051, "900 K": 0.026}, "undoped_conductivity_over_relaxation_time_by_axis_1e18_per_ohm_m_s": {"a": {"600 K": 0.00035, "900 K": 0.017}, "c": {"600 K": 0.00082, "900 K": 0.042}}, "undoped_carriers_of_each_sign_per_cm3": {"600 K": 3300000000000000.0, "900 K": 2e+17}, "fermi_level_below_the_valence_band_top_eV": {"300 K": [-0.13, -0.07, -0.01, 0.12], "600 K": [-0.31, -0.19, -0.07, 0.11], "900 K": [-0.5, -0.32, -0.14, 0.09]}, "conductivity_mass_in_electron_masses": {"300 K": [0.45, 0.45, 0.45, 0.5], "600 K": [0.48, 0.48, 0.49, 0.53], "900 K": [0.52, 0.52, 0.52, 0.56]}, "seebeck_mass_in_electron_masses": {"300 K": [3.0, 3.0, 2.8, 2.0], "600 K": [2.3, 2.3, 2.3, 1.9], "900 K": [2.0, 2.0, 2.0, 1.7]}, "highest_power_factor_over_relaxation_time_1e10_W_per_m_K2_s": {"300 K": 40, "600 K": 71, "900 K": 96}, "doping_at_that_power_factor_per_cm3": {"300 K": 2e+20, "600 K": 4e+20, "900 K": 6e+20}, "seebeck_coefficient_at_that_power_factor_microvolt_per_K": {"300 K": 172, "600 K": 174, "900 K": 178}, "gap_of_these_bands_eV": 1.06}, "ground_state": {"method": "r²SCAN+rVV10", "program": "dft", "energy_above_hull_meV_per_atom": 0, "magnetic_order": "none"}, "notes_on_the_results": {"notes": ["The undoped crystal's own electrons and holes change the coefficient by 10 μV/K or more up to 10¹⁸ per cm³ at 900 K, and the second set's often at heavier doping and lower temperature too. Those values hang on the gap, and on giving electrons and holes the same relaxation time. r²SCAN usually makes a gap too narrow. HSE06 gives these bands a gap of 1.54 eV.", "The bands have a gap of 1.06 eV, against a gap of 1.08 eV without spin–orbit coupling.", "Within 0.3 eV of their top, the valence bands have maxima at a point near k = (0.16, 0.41, 0.47) (3 valleys, with one spin) and at L (3 valleys, with one spin, 0.01 eV lower). Here k is in the reciprocal axes of the conventional cell. Valleys with a barrier of under 15 meV between them count as one. Where the coupling parts the spins, a valley that is named for a point may lie beside it.", "The undoped values hang on the gap, and the coefficient above all on the assumption that electrons and holes have the same relaxation time. At 600 K they hold only for a perfect crystal, since a real one's defects can outnumber so few carriers. At 600 K the coefficient can be tens of μV/K off, since the sums count no state over 18 kT from the Fermi level. At 300 K the gap is too wide for the sums to give them.", "The remaining notes are on the crystal's structure and ground state.", "At its size, the gap in r²SCAN+rVV10 is typically 20 to 40% too narrow, by our tests, and can be under half the real one."], "on_the_method": {"known_error": "In our only tests with gaps over 1 eV in r²SCAN, on three oxides and TiCoSb, whose gaps reach 2.2 eV, it fell short of all 14 measured coefficients, typically by a third."}}, "run_times": {"this_property": ["r²SCAN single point, 2 runs (3 atoms): 6 s (135 k-points) and 7 s (486 k-points) on 4 vCPUs (AMD EPYC).", "r²SCAN single point with band energies, 5 runs (3 atoms, 135 k-points): from 5 s (bands at 32 k-points) to 8 s (bands at 106 k-points) on 4 vCPUs (AMD EPYC), summing to 33 s.", "r²SCAN+SOC single point with band energies, 2 runs (3 atoms, 135 k-points): 24 s (bands at 132 k-points) and 33 s (bands at 62 k-points) on 4 vCPUs.", "r²SCAN+SOC single point with band energies, 2 runs (3 atoms, 135 k-points): 9 s (bands at 155 k-points) and 16 s (bands at 265 k-points) on 16 vCPUs (AMD EPYC).", "BoltzTraP2, band interpolation and Boltzmann transport (3 atoms, 12 bands, 582 irreducible k-points): 47 s on 4 vCPUs (AMD EPYC).", "BoltzTraP2, band interpolation and search for valleys (3 atoms, 12 bands, 582 irreducible k-points): 34 s on 4 vCPUs (Intel Xeon).", "Together these used 19 vCPU-minutes."]}}